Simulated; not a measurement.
{"formula": "GdFe4B", "space_group": "P6/mmm", "property": "Mössbauer parameters", "of": {"nucleus": "155Gd"}, "method": {"name": "r²SCAN", "program": "dft", "known_error": "In our tests its isomer shifts missed 17 measured ones by 0.02 mm/s on average, of a range of 0.7."}, "notes": ["The parameters are for atoms at rest. Velocities are for the γ ray of 86.5 keV. The coupling is eQVzz, for the ground level's tabulated quadrupole moment Q of +1270 mb (Stone, IAEA, INDC(NDS)-0833, 2021). A site's number counts its element's sites in the structure's order.", "The isomer shift is against a source in SmPd₃, from the density at the nucleus by a straight line that is fitted to the measured shifts of 17 sites. Thirteen of those sites are in closely related silicides, and none is in an oxide. In our tests on three metals, Vzz was 0.4 to 1.6 times the measured one.", "Spin–orbit coupling is left out, which can move the gradients at and beside Gd. In our tests it moved some heavy elements' by next to nothing, and Bi's in Bi₂Se₃ by over half.", "The gradients are those of the magnetic state, whose order, uneven filling of the orbitals or slight distortion can give a site a gradient or an asymmetry that the structure's symmetry forbids.", "The remaining notes are on the crystal's structure and ground state.", "r²SCAN can give a metal moments that are too large, or that the real one lacks, and can choose the wrong order."], "caution": "The crystal's structure or ground state is in some doubt; see the notes after the results.", "values": {"sites": {"Gd1": {"isomer_shift_mm_per_s": 0.21, "quadrupole_coupling_mm_per_s": 4.57, "Vzz_1e21_V_per_m2": 10.4, "asymmetry": 0, "Vzz_axis": "along c"}, "Gd2": {"isomer_shift_mm_per_s": 0.18, "quadrupole_coupling_mm_per_s": 3.59, "Vzz_1e21_V_per_m2": 8.16, "asymmetry": 0, "Vzz_axis": "along c"}}, "mean_isomer_shift_mm_per_s": 0.19}, "structure": {"cell": {"a": 5.093, "c": 7.072}, "sites": [["Gd", "1a", 0, 0, 0], ["Gd", "1b", 0, 0, 0.5], ["Fe", "2c", "1/3", "2/3", 0], ["Fe", "6i", 0.5, 0, 0.2851], ["B", "2d", "1/3", "2/3", 0.5]], "relaxed_in": "r²SCAN", "starting_structure": "a calculated one from the Materials Project"}, "ground_state": {"method": "r²SCAN", "program": "dft", "energy_above_hull_meV_per_atom": 0, "magnetic_order": "ferrimagnetic"}, "notes_on_the_results": {"notes": ["No hyperfine field is given, since in our tests at Eu and Gd its contact part was 3 to 8 times the whole measured field.", "The remaining notes are on the crystal's structure and ground state.", "One compound that might be among its lowest competing phases, Gd₂Fe₇B₇ (from the Materials Project, space group Pccn, with 128 atoms in its primitive cell), went uncalculated, so the energy above the hull may be too low."]}, "run_times": {"this_property": ["r²SCAN single point with electric field gradients, 2 runs (12 atoms, spin-polarised): 25 s (700 k-points) and 49 s (1,521 k-points) on 16 vCPUs (AMD EPYC)."]}}